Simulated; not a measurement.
{"formula": "CuHPO3·2H2O", "space_group": "P2_12_12_1", "property": "refractive index and optical absorption", "method": {"name": "r²SCAN by independent particles, moved to HSE06's gap, without excitons, local fields, phonons or spin–orbit coupling", "program": "dft", "known_error": "We have no test on magnets, and in our tests on 54 other crystals with direct gaps over 1.2 eV, it missed the refractive index measured below the gap by 3% on average."}, "notes": ["The onsets share the error of HSE06's gap. In our tests on nine magnetic oxides of copper, HSE06's gap was always wider than the measured one, by 1.4 eV on average.", "Coordinates of k are in the reciprocal axes of the conventional cell.", "The remaining notes are on the crystal's structure and ground state.", "r²SCAN binds monovalent Cu in oxides too weakly against divalent Cu and the metal, by about 0.1 eV for each Cu atom in our test against measurement. So it makes Cu₂O unstable against CuO and Cu, though the real one is stable.", "r²SCAN can choose the wrong magnetic order, or give one to a crystal that really has none."], "caution": "Some of these results are doubtful; see the notes after them.", "values": {"refractive_index_at_long_wavelengths": 1.6, "electronic_permittivity": 2.55, "refractive_index_at_589_nm": 1.61, "refractive_index_at_589_nm_by_polarisation": {"along a": 1.63, "along b": 1.63, "along c": 1.59}, "birefringence_at_long_wavelengths": 0.036, "birefringence_at_589_nm": 0.04, "abbe_number": 46, "onset_of_direct_absorption_at_1_per_μm_eV": 4.56, "onset_above_band_gap_eV": 0.17, "onset_of_direct_absorption_at_10_per_μm_eV": 4.89, "direct_absorption_at_589_nm_per_μm": 0, "efficiency_of_an_ideal_solar_cell_0.5_μm_thick_by_direct_absorption_percent": 0.0}, "structure": {"cell": {"a": 6.651, "b": 7.34, "c": 8.958}, "sites": [["Cu", "4a", 0.2306, 0.031, 0.4041], ["H", "4a", 0.0167, 0.4422, 0.3422], ["H", "4a", 0.062, 0.6449, 0.3245], ["H", "4a", 0.139, 0.692, 0.6133], ["H", "4a", 0.1208, 0.3128, 0.5591], ["H", "4a", 0.1862, 0.6321, 0.9635], ["P", "4a", 0.0111, 0.3175, 0.8523], ["O", "4a", 0.0012, 0.9722, 0.5327], ["O", "4a", 0.023, 0.8863, 0.8079], ["O", "4a", 0.0471, 0.056, 0.1862], ["O", "4a", 0.193, 0.2888, 0.4635], ["O", "4a", 0.2165, 0.2233, 0.8578]], "relaxed_in": "r²SCAN", "starting_structure": "a measured one from the Crystallography Open Database"}, "ground_state": {"method": "r²SCAN", "program": "dft", "energy_above_hull_meV_per_atom": 114, "magnetic_order": "antiferromagnetic"}, "notes_on_the_results": {"notes": ["Every transition is moved up by 2.70 eV, which makes the least direct gap 4.40 eV, as in HSE06. That is also its band gap, to within 0.02 eV.", "The transition across r²SCAN's least direct gap, at the zone-boundary point k = (0, 0.5, 0), is forbidden or nearly so: its Kane energy 2|p|²/m is under 0.01 eV. No transition at that point up to 3.0 eV higher has a mean Kane energy of 1 eV.", "The polarisations' onsets lie close together: their spread, from where one reaches 1 per μm to where all do, is 0.02 eV.", "Up to 11 eV, the mean ε₂, smoothed by 0.1 eV, has peaks of 0.95 at 5.3 eV and 0.67 at 7.1 eV.", "The shift exceeds the gap that it corrects, so the strength of the absorption near the edge is uncertain. Where that absorption is strong, the index is uncertain too, even at long wavelengths. In a magnet one shift for all transitions is crude, and those within an ion's own shell, which colour many such crystals, are missing.", "The remaining notes are on the crystal's structure and ground state.", "Without a U, the gap in r²SCAN of a compound with moments on an open d shell can be several times too narrow."]}, "run_times": {"this_property": ["HSE06 single point with band energies (48 atoms, 24 k-points, bands at 5 k-points, spin-polarised): 93 s on 16 vCPUs (Intel Xeon).", "r²SCAN single point with independent-particle optics (48 atoms, 96 k-points, 48-point k-mesh for the optics, 229 bands, k·p interpolation between the k-points, spin-polarised): 2.0 min on 16 vCPUs (AMD EPYC).", "r²SCAN single point with independent-particle optics (48 atoms, 96 k-points, 1 k-point for the optics, 62 empty bands, spin-polarised): 2.2 min on 16 vCPUs (AMD EPYC).", "Together these used 92 vCPU-minutes."]}}